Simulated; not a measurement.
{"formula": "YbNi2F8", "space_group": "C2", "property": "band gap", "method": {"name": "HSE06, without phonons or spin–orbit coupling", "program": "dft", "known_error": "In our tests on 44 magnetic insulators of 3d metals, HSE06 missed the measured gap, mostly an edge of absorption, by 0.7 eV on average, and was usually too wide."}, "notes": ["Whether the gap is direct is judged in the zone of the magnetic cell, which is twice as large as the crystal's primitive cell and folds its bands.", "HSE06 can hold up moments and open a false gap in a compound that is really a metal, as many with one d electron or a mixed valence are.", "HSE06 with spin–orbit coupling isn't set up here for magnets.", "Spin–orbit coupling, which is left out, splits a partly filled f shell, and may change this gap markedly.", "The remaining notes are on the crystal's structure and ground state.", "r²SCAN binds trivalent Yb too weakly, by about 0.6 eV for each Yb atom beyond its usual error, and divalent YbCl₂ by 0.4, in our tests against measurement. It also puts Yb's filled 4f levels too high, which narrows the gap of a compound of divalent Yb or closes it.", "The ground state's two gaps alone don't show whether spin–orbit coupling has inverted the bands.", "r²SCAN+U can choose the wrong magnetic order, or give one to a crystal that really has none."], "caution": "The crystal's structure or ground state is in some doubt; see the notes after the results.", "structure": {"cell": {"a": 6.76, "b": 10.831, "c": 4.674, "beta": 131.45}, "sites": [["Yb", "2a", 0, 0, 0], ["Ni", "2b", 0, 0.3008, 0.5], ["Ni", "2b", 0, 0.7115, 0.5], ["F", "4c", 0.1631, 0.1852, 0.4285], ["F", "4c", 0.1689, 0.4159, 0.4471], ["F", "4c", 0.1709, 0.8332, 0.9288], ["F", "4c", 0.1897, 0.5903, 0.9119]], "relaxed_in": "r²SCAN+U (U = 2.4 eV on Ni)", "starting_structure": "a calculated one from the Alexandria database"}, "values": {"band_gap_eV": 2.02, "gap_type": "indirect, but nearly direct", "least_direct_gap_eV": 2.03, "band_gap_with_spin_orbit_eV": null, "sizes_of_the_largest_moments_within_atomic_spheres_μB": {"Ni": 1.74, "Yb": 0.98}}, "ground_state": {"method": "r²SCAN+U", "program": "dft", "energy_above_hull_meV_per_atom": 91, "band_gap_eV": 0.55, "band_gap_with_spin_orbit_eV": 0.23, "magnetic_order": "antiferromagnetic"}, "notes_on_the_results": {"notes": ["The remaining notes are on the crystal's structure and ground state.", "Relaxing the crystal in its magnetic order failed or led to another order, so its structure is not its own minimum."]}, "run_times": {"this_property": ["HSE06 single point with band energies (22 atoms, 30 k-points, bands at 9 k-points, spin-polarised): 24 min on 16 vCPUs (Intel Xeon)."]}}